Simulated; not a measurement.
{"material": "amorphous SiO₂/largely crystalline HfO₂ with an oxide layer of 75% Ba and 25% Tb", "family": "dipole layers between amorphous silica and largely crystalline hafnia", "design": {"dopant": "Tb", "codopant": "Ba", "share": 75}, "added_cations_1e14_per_cm2": {"Ba": 5.44, "Tb": 1.81}, "method": "Learned potentials made this structure. NEP89 quenched the two films, and PET-MAD relaxed them, and then, with every mass set to 25 u, melted the middle of the stack at 5000 K, held it at 3200 K for 4.5 ps, cooled it to 1400 K in 9 ps and then to 100 K, and relaxed it. r²SCAN in our DFT code at 500 eV (PAW, Γ point, dipole correction) then relaxed it for up to 12 steps, towards 0.12 eV/Å. Atoms tagged 0 stayed where the potentials put them, and those tagged 2 moved as one body. The undoped stacks' and crystalline oxides' values were calculated beforehand in our DFT code, with the same PAW files. A threshold shift is the vacuum step of a blank, which is the same stack with a layer of HfO₂, less this stack's. The learned potential is poor for open 4f shells, so it melted Y in place of Tb, and only the DFT relaxation tells the two apart. There Tb is trivalent, with its 4f electrons held in the core, so their levels are left out of the gap.", "check_against_measurements": "This method missed its check: for six elements, differences between mean shifts were 0.32 V off, where 0.25 was allowed and predicting no change gives 0.44. That supports a large change's direction, and not its size. The other quantities are unchecked. No measured shift was compared for Ba. No measured shift was compared for Tb.", "limits": "There is no silicon channel, gate metal or fixed charge, and the layer was put at the interface by hand. The potentials have no explicit long-range electrostatics. PET-MAD's energies favour large dipoles more than r²SCAN's do, so it probably exaggerates differences between layers. The slab's free faces can set its gap. The melt's height is fixed by an assumed volume for each oxide, which the added thickness mostly repeats.", "note": "This is one small glass. Its step scatters from glass to glass by 0.6 to 1.2 V, depending on the layer, so only the mean of many is a prediction. A state's shares are as our DFT code divides it among the atoms, and another division would give other shares.", "caution": "Some of these results are doubtful; see the notes after them.", "zero_of_the_shifts": "The blank only adds HfO₂ to HfO₂, which should shift nothing, yet its vacuum step lies 0.26 ± 0.05 V from that of the stack with no layer, for an unknown cause. So the zero of these shifts is unsure by about that much, and those from the blank were mostly more negative than the measured ones.", "threshold_shift_of_all_cells_V": {"mean": -1.059, "standard_error": 0.084, "cells": 127, "mean_from_the_stack_with_no_layer": -0.798}, "r2SCAN": {"vacuum_step_hafnia_less_silica_eV": -0.76, "slab_gap_eV": 4.142, "highest_filled_state_shares": {"O": 0.95, "Si": 0.02, "Hf": 0.01, "Ba": 0.0, "Tb": 0.02}, "lowest_empty_state_shares": {"O": 0.46, "Si": 0.01, "Hf": 0.51, "Ba": 0.02, "Tb": 0.0}, "threshold_shift_V": -0.206, "largest_force_left_eV_per_angstrom": 0.098, "dopants": {"Ba": {"effective_coordination_number": 5.8, "oxygen_bond_angstrom": 2.743, "share_of_its_oxygens_on_Si": 0.56, "share_of_its_oxygens_on_Hf": 0.59}, "Tb": {"effective_coordination_number": 5.1, "oxygen_bond_angstrom": 2.231, "share_of_its_oxygens_on_Si": 0.6, "share_of_its_oxygens_on_Hf": 0.5}}, "Si_O_Si_bridges": 39, "oxygens_on_one_Si": 19, "O_O_bonds": 0}, "HSE06_on_that_structure": {"vacuum_step_hafnia_less_silica_eV": -0.888, "slab_gap_eV": 5.187}, "structure_from_the_learned_potentials": {"cell_angstrom": [10.5, 10.5, 30.0], "elements": "O Si Si Si O O O Si O O O O O O O Si O O Si Si O O Si O O Si O O Si O Si O Si O Si O O O Si O O O O O Si Si O O O Si O O O O Si O O Si O O O O O Si O Si O Si Si Si O O O O Hf O O O Hf Hf O Hf O Hf Hf O O Hf O O O O Hf O O O O Hf Hf O O O Hf O O Hf O O O O Hf O Hf Hf O O Hf Hf Hf O O O O O O O O O Hf O O Hf Hf Hf Hf O O O O Hf O O O O Ba Ba O O Ba Tb O Tb Ba O O Ba O Ba O O O", "tags": "00010101100101010011101101110001011110000001000010010101011110101100010112121211111222221212111212222222112122211212121121221211112122121122211111111111111111111", "positions_angstrom": [[7.743, 0.365, 5.764], [9.655, 6.299, 8.383], [7.18, 1.645, 6.64], [8.783, 5.8, 11.172], [1.966, 5.513, 5.966], [1.915, 7.437, 10.789], [10.245, 7.582, 7.598], [2.206, 9.039, 10.471], [2.671, 1.725, 10.949], [6.762, 8.245, 5.57], [7.498, 1.3, 8.218], [1.162, 10.165, 11.024], [8.402, 5.485, 7.733], [7.207, 10.189, 10.314], [0.429, 5.288, 8.305], [0.116, 9.787, 14.463], [3.124, 0.401, 6.991], [3.268, 7.054, 7.729], [7.088, 10.313, 11.974], [3.087, 3.268, 11.326], [7.376, 5.086, 11.072], [9.973, 4.476, 6.013], [3.591, 7.226, 11.111], [4.496, 6.522, 9.922], [5.882, 6.712, 7.557], [7.574, 7.209, 19.643], [8.841, 6.695, 12.534], [7.214, 8.801, 12.558], [1.796, 0.036, 7.861], [5.55, 1.588, 6.44], [4.544, 6.226, 8.315], [4.759, 3.876, 15.319], [3.195, 3.532, 8.407], [9.212, 6.698, 9.875], [0.337, 3.545, 12.025], [0.266, 0.765, 13.879], [10.39, 3.326, 13.554], [1.057, 1.199, 8.755], [6.973, 10.341, 8.766], [4.412, 6.795, 5.431], [4.245, 4.676, 7.933], [9.366, 8.758, 5.579], [4.045, 2.17, 8.516], [4.541, 3.388, 11.955], [7.913, 9.271, 6.159], [8.308, 4.665, 6.335], [7.144, 5.593, 5.532], [2.264, 9.379, 8.906], [2.829, 4.01, 9.889], [2.872, 6.86, 6.151], [5.365, 10.351, 8.408], [3.762, 6.551, 12.532], [7.734, 9.245, 7.808], [5.741, 0.569, 12.365], [6.051, 6.814, 5.946], [0.136, 2.241, 11.044], [7.751, 3.126, 6.309], [8.267, 7.929, 13.441], [2.853, 1.878, 13.873], [3.75, 8.889, 11.035], [9.824, 2.386, 16.061], [1.903, 3.441, 7.395], [1.894, 3.998, 12.183], [0.908, 4.65, 6.872], [6.345, 6.235, 18.808], [3.451, 4.318, 16.12], [0.64, 10.018, 6.89], [0.274, 8.526, 6.398], [4.538, 0.976, 7.558], [1.226, 1.203, 10.432], [1.712, 7.989, 5.761], [9.632, 8.78, 13.689], [7.499, 7.37, 14.714], [2.237, 5.792, 22.748], [7.083, 0.33, 19.132], [10.21, 2.296, 22.542], [0.556, 2.203, 18.797], [2.238, 9.292, 22.751], [1.399, 9.336, 16.86], [2.111, 3.446, 19.249], [6.02, 0.749, 20.876], [10.382, 5.938, 20.337], [0.837, 0.49, 20.949], [3.703, 9.291, 24.148], [6.368, 0.548, 23.046], [7.483, 2.299, 22.749], [4.955, 5.797, 22.564], [6.368, 7.546, 23.047], [2.018, 4.154, 15.359], [4.998, 0.545, 24.521], [0.982, 7.401, 17.014], [7.814, 4.048, 24.565], [9.701, 1.057, 17.47], [0.584, 3.913, 20.832], [8.758, 0.21, 20.502], [7.48, 9.297, 22.752], [3.698, 4.177, 20.301], [3.703, 2.29, 24.148], [8.96, 2.296, 24.129], [10.252, 7.546, 24.496], [7.812, 0.549, 24.564], [10.209, 5.795, 22.541], [3.702, 5.791, 24.146], [4.955, 9.296, 22.565], [0.984, 7.62, 20.806], [1.398, 2.182, 14.988], [2.555, 7.54, 24.565], [6.226, 4.062, 20.887], [2.555, 4.041, 24.564], [4.999, 7.542, 24.522], [1.124, 0.541, 23.029], [3.292, 1.702, 19.551], [4.187, 1.278, 17.468], [1.123, 4.041, 23.027], [8.965, 7.64, 20.607], [2.555, 0.54, 24.569], [5.102, 5.809, 20.393], [8.96, 5.795, 24.129], [9.966, 1.969, 20.476], [3.089, 8.762, 17.736], [10.254, 4.043, 24.497], [6.428, 7.325, 20.939], [10.251, 0.546, 24.497], [4.999, 4.044, 24.523], [3.274, 3.39, 17.496], [4.956, 2.298, 22.566], [5.075, 0.842, 15.82], [0.207, 9.867, 18.501], [2.58, 6.788, 17.998], [3.64, 6.93, 19.724], [2.238, 2.29, 22.751], [10.147, 9.276, 20.399], [1.123, 7.542, 23.027], [8.959, 9.295, 24.129], [4.992, 2.494, 20.423], [7.482, 5.796, 22.75], [8.723, 5.83, 19.223], [5.203, 10.308, 18.399], [7.813, 7.546, 24.563], [6.368, 4.047, 23.047], [10.208, 9.296, 22.542], [7.462, 8.69, 18.866], [8.532, 2.135, 19.02], [1.5, 9.001, 14.782], [6.797, 2.719, 10.792], [6.22, 8.863, 16.453], [8.319, 0.749, 12.387], [10.011, 4.742, 11.357], [1.486, 6.414, 13.88], [4.984, 1.968, 13.902], [1.345, 5.38, 18.908], [8.728, 1.995, 14.083], [5.964, 5.447, 13.378], [6.98, 3.071, 13.687], [5.756, 2.289, 18.549], [7.396, 4.106, 17.678], [10.042, 10.056, 15.991], [3.609, 9.482, 20.306], [3.604, 5.889, 16.569], [7.835, 0.423, 17.252], [2.094, 0.927, 16.577]]}, "structure_after_r2SCAN": {"cell_angstrom": [10.5, 10.5, 30.0], "elements": "O Si Si Si O O O Si O O O O O O O Si O O Si Si O O Si O O Si O O Si O Si O Si O Si O O O Si O O O O O Si Si O O O Si O O O O Si O O Si O O O O O Si O Si O Si Si Si O O O O Hf O O O Hf Hf O Hf O Hf Hf O O Hf O O O O Hf O O O O Hf Hf O O O Hf O O Hf O O O O Hf O Hf Hf O O Hf Hf Hf O O O O O O O O O Hf O O Hf Hf Hf Hf O O O O Hf O O O O Ba Ba O O Ba Tb O Tb Ba O O Ba O Ba O O O", "tags": "00010101100101010011101101110001011110000001000010010101011110101100010112121211111222221212111212222222112122211212121121221211112122121122211111111111111111111", "positions_angstrom": [[7.743, 0.365, 5.764], [9.655, 6.299, 8.383], [7.18, 1.645, 6.64], [8.732, 5.737, 11.148], [1.966, 5.513, 5.966], [1.871, 7.374, 10.704], [10.245, 7.582, 7.598], [2.165, 8.984, 10.455], [2.614, 1.675, 10.936], [6.762, 8.245, 5.57], [7.498, 1.3, 8.218], [1.105, 10.092, 11.006], [8.402, 5.485, 7.733], [7.232, 10.184, 10.302], [0.429, 5.288, 8.305], [0.072, 9.714, 14.419], [3.124, 0.401, 6.991], [3.268, 7.054, 7.729], [7.067, 10.173, 11.961], [3.017, 3.216, 11.321], [7.271, 5.133, 11.072], [9.973, 4.476, 6.013], [3.525, 7.162, 11.096], [4.483, 6.509, 9.92], [5.882, 6.712, 7.557], [7.492, 7.078, 19.604], [8.939, 6.568, 12.545], [7.226, 8.613, 12.405], [1.796, 0.036, 7.861], [5.55, 1.588, 6.44], [4.544, 6.226, 8.315], [4.694, 3.765, 15.289], [3.195, 3.532, 8.407], [9.206, 6.665, 9.882], [0.226, 3.441, 11.993], [0.233, 0.696, 13.849], [10.271, 3.262, 13.525], [1.057, 1.199, 8.755], [6.973, 10.341, 8.766], [4.412, 6.795, 5.431], [4.245, 4.676, 7.933], [9.366, 8.758, 5.579], [4.045, 2.17, 8.516], [4.468, 3.318, 11.96], [7.913, 9.271, 6.159], [8.308, 4.665, 6.335], [7.144, 5.593, 5.532], [2.264, 9.379, 8.906], [2.817, 3.986, 9.891], [2.872, 6.86, 6.151], [5.365, 10.351, 8.408], [3.648, 6.456, 12.507], [7.734, 9.245, 7.808], [5.712, 0.401, 12.366], [6.051, 6.814, 5.946], [0.054, 2.108, 11.058], [7.751, 3.126, 6.309], [8.256, 7.809, 13.381], [2.78, 1.816, 13.835], [3.684, 8.828, 11.071], [9.786, 2.29, 16.07], [1.903, 3.441, 7.395], [1.778, 3.923, 12.14], [0.908, 4.65, 6.872], [6.264, 6.106, 18.773], [3.389, 4.224, 16.085], [0.64, 10.018, 6.89], [0.274, 8.526, 6.398], [4.538, 0.976, 7.558], [1.179, 1.13, 10.428], [1.712, 7.989, 5.761], [9.58, 8.706, 13.662], [7.444, 7.276, 14.64], [2.164, 5.664, 22.712], [7.016, 0.194, 19.09], [10.137, 2.169, 22.506], [0.486, 2.079, 18.773], [2.165, 9.164, 22.715], [1.334, 9.213, 16.82], [2.043, 3.331, 19.216], [5.955, 0.624, 20.832], [10.312, 5.816, 20.305], [0.768, 0.365, 20.912], [3.631, 9.163, 24.113], [6.295, 0.42, 23.011], [7.41, 2.171, 22.713], [4.883, 5.669, 22.528], [6.295, 7.418, 23.011], [1.954, 4.064, 15.325], [4.926, 0.417, 24.485], [0.903, 7.285, 16.96], [7.741, 3.92, 24.529], [9.642, 0.94, 17.46], [0.534, 3.785, 20.803], [8.699, 0.07, 20.445], [7.408, 9.17, 22.716], [3.623, 4.051, 20.276], [3.631, 2.163, 24.113], [8.888, 2.168, 24.093], [10.18, 7.419, 24.46], [7.739, 0.421, 24.528], [10.136, 5.668, 22.506], [3.63, 5.663, 24.11], [4.882, 9.169, 22.53], [0.921, 7.496, 20.763], [1.348, 2.082, 14.983], [2.483, 7.413, 24.529], [6.157, 3.935, 20.852], [2.483, 3.913, 24.528], [4.926, 7.415, 24.486], [1.051, 0.414, 22.994], [3.228, 1.584, 19.501], [4.127, 1.174, 17.433], [1.051, 3.913, 22.991], [8.902, 7.528, 20.539], [2.482, 0.413, 24.534], [5.026, 5.675, 20.354], [8.888, 5.667, 24.093], [9.901, 1.843, 20.449], [3.01, 8.637, 17.704], [10.181, 3.915, 24.462], [6.362, 7.191, 20.905], [10.178, 0.418, 24.461], [4.926, 3.917, 24.487], [3.201, 3.302, 17.462], [4.884, 2.17, 22.53], [5.02, 0.73, 15.788], [0.142, 9.744, 18.454], [2.5, 6.666, 17.96], [3.567, 6.797, 19.678], [2.165, 2.162, 22.715], [10.095, 9.152, 20.359], [1.05, 7.414, 22.991], [8.886, 9.168, 24.093], [4.926, 2.368, 20.387], [7.41, 5.669, 22.714], [8.633, 5.678, 19.227], [5.128, 10.19, 18.351], [7.741, 7.418, 24.528], [6.295, 3.919, 23.012], [10.136, 9.168, 22.506], [7.363, 8.554, 18.819], [8.461, 2.004, 18.996], [1.448, 8.917, 14.74], [6.809, 2.671, 10.879], [6.11, 8.73, 16.419], [8.286, 0.579, 12.463], [9.854, 4.554, 11.238], [1.359, 6.314, 13.838], [4.92, 1.846, 13.865], [1.258, 5.264, 18.861], [8.655, 1.893, 14.117], [5.86, 5.377, 13.353], [6.918, 2.98, 13.59], [5.688, 2.18, 18.511], [7.358, 3.987, 17.666], [9.997, 9.986, 15.943], [3.553, 9.358, 20.266], [3.547, 5.795, 16.532], [7.766, 0.314, 17.211], [2.061, 0.828, 16.546]]}, "notes_on_the_results": {"known_limit": "Where our DFT code holds a lanthanide's 4f shell in the core, it uses pslibrary's PAW files with an added f projector. That projector was set by agreement with VASP, so a repeat in VASP isn't wholly independent. "}, "run_times": ["melt and quench of 2 cells with the learned potential PET-MAD, 64 runs (161 atoms): 2,252 to 5,806 s each on 4 vCPUs (AMD EPYC, Intel Xeon).", "r²SCAN relaxation in our DFT code, 127 runs (161 atoms): 147 to 1,047 s each on 16 vCPUs (AMD EPYC, Intel Xeon).", "HSE06 single point in our DFT code, 4 runs (161 atoms): 501 to 868 s each on 16 vCPUs (AMD EPYC, Intel Xeon)."]}